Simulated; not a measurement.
{"formula": "Ti2Co3Ge", "space_group": "P6_3/mmc", "property": "orbital make-up of the electronic states", "method": {"name": "r²SCAN, with Löwdin's projections of the states", "program": "our DFT code", "known_error": "In our tests on 61 crystals, our DFT code and VASP agreed within 0.05 eV on a centre and 1 point on a share nine times in ten, but another choice of orbitals often changes a share by 10 to 60% of itself, and typically moves a centre by 0.1 eV, or by 0.3 for an early metal's d and 0.7 for a metal's p."}, "notes": ["Our DFT code projects the states on free atoms' orbitals, made orthogonal by Löwdin's method, and our own script averages over energy, so counts and shares are approximate.", "A shell's centre is the mean energy of the middle 80% of its filled states, over all its element's atoms, and its marks are the means around their 10% and 90% points. Its count includes its share of the bonds, so a formally empty shell has one too.", "Energies are from the Fermi level, and states are counted down to −12 eV, or −17 for Ti 3d, Ge 4s and Ge 4p. A shell may have gaps between its marks, so its centre is a mean and needn't be a level. Weight in a distant band can pull a mark far out, and the centre too.", "Densities of states are of both spins, and are converged to about 5%, except beside narrow peaks and in dips. Those at the Fermi level are averaged over about 0.1 eV, so beside a steep edge they take in its tail.", "The rest of the states lies in shells that aren't named, such as most elements' outer s, or in no orbital, as between the atoms. Most metals' empty p shells aren't projected on, so their neighbours' counts and shares take in part of that weight.", "The remaining notes are on the crystal's structure and ground state.", "r²SCAN puts the magnetic metals Cr, Fe and Co too low in energy beside many of their compounds, so one that has been made can seem unstable, most of all where that element is among its competing phases."], "caution": "The crystal's structure or ground state is in some doubt; see the notes after the results.", "values": {"filled_shells": {"Ti 3d": {"electrons_per_atom": 2.9, "centre_eV": -2.1, "lower_mark_eV": -4.5, "upper_mark_eV": -0.4}, "Co 3d": {"electrons_per_atom": 7.9, "centre_eV": -2.04, "lower_mark_eV": -3.8, "upper_mark_eV": -0.5}, "Ge 4s": {"electrons_per_atom": 1.4, "centre_eV": -9.99, "lower_mark_eV": -11.1, "upper_mark_eV": -4.5}, "Ge 4p": {"electrons_per_atom": 3.3, "centre_eV": -4.31, "lower_mark_eV": -6.4, "upper_mark_eV": -1.3}}, "states_at_the_fermi_level_per_eV_per_atom": 0.9, "mean_states_per_eV_per_atom_in_ranges_from_the_fermi_level": {"−1.5 to 0 eV": 1.19, "−0.3 to 0 eV": 1.06, "0 to 0.3 eV": 0.93, "0 to 1.5 eV": 1.04}, "shares_at_the_fermi_level_percent": {"Co 3d": 52, "Ti 3d": 35, "Ge 4p": 5, "the rest": 7}, "states_at_the_fermi_level_per_eV_per_atom_of_its_element": {"Ti 3d": 0.96, "Co 3d": 0.94, "Ge 4s": 0.017, "Ge 4p": 0.27}}, "structure": {"cell": {"a": 4.819, "c": 7.459}, "sites": [["Ti", "4f", "1/3", "2/3", 0.062], ["Co", "6h", 0.827, 0.654, 0.25], ["Ge", "2a", 0, 0, 0]], "relaxed_in": "r²SCAN", "starting_structure": "a calculated one from the Alexandria database"}, "ground_state": {"method": "r²SCAN", "program": "our DFT code", "energy_above_hull_meV_per_atom": 123, "magnetic_order": "ferrimagnetic", "kind_of_order_is_decided_in_this_method": false}, "notes_on_the_results": {"notes": ["Within 1.5 eV of the Fermi level the density of states, per eV and atom and averaged over about 0.1 eV, is highest (1.51) at −0.95 eV. Within 1.5 eV of the Fermi level it is lowest (0.49) at +1.40 eV.", "The remaining notes are on the crystal's structure and ground state.", "The magnetic order is undecided, since the lowest states are too close to rank with confidence. DFT often gives a metal weak moments that the real one lacks, so this one's may not be real."]}, "run_times": {"this_property": ["Our DFT code, r²SCAN single point with density of states (12 atoms, 405 k-points, 2,304-point k-mesh for the density of states, spin-polarised): 47 s on 16 vCPUs (AMD EPYC)."]}}